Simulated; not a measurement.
{"material": "amorphous SiO₂/largely crystalline HfO₂ with an oxide layer of Ti, at 10.9×10¹⁴ cations/cm²", "family": "thinner and thicker dipole layers between amorphous silica and largely crystalline hafnia", "design": {"dopant": "Ti", "codopant": null, "share": 50, "cations": 12}, "added_cations_1e14_per_cm2": {"Ti": 10.88}, "method": "Learned potentials made this structure. NEP89 quenched the two films, and PET-MAD relaxed them, and then, with every mass set to 25 u, melted the middle of the stack at 5000 K, held it at 3200 K for 4.5 ps, cooled it to 1400 K in 9 ps and then to 100 K, and relaxed it. r²SCAN at 500 eV (PAW, Γ point, dipole correction) then relaxed it for up to 12 steps, towards 0.12 eV/Å. Atoms tagged 0 stayed where the potentials put them, and those tagged 2 moved as one body. The undoped stacks' and crystalline oxides' values were calculated beforehand in the DFT code, with the same PAW files. A threshold shift is the vacuum step of a blank, which is the same stack with a layer of HfO₂, less this stack's. The blank's layer has as many cations as this one. What HSE06 adds to the blank is taken from a blank with eight. No cell was tested for whether bonds still join the silica to the hafnia.", "check_against_measurements": "At this dose the method failed its check. With La, Al and Y, mean shifts from the blank were 0.37 V off, where predicting no shift gives 0.29, though the three came out in the measured order. From the stack with no layer, which wasn't the check's zero, they were 0.20 V off. The measured values were interpolated or scaled from other doses, and the other elements and quantities are unchecked at this one. Measured with Ti alone, in other stacks: about +0.25 V for 1 nm of its oxide (Maeng et al., Applied Physics Letters 96, 082905, 2010).", "limits": "There is no silicon channel, gate metal or fixed charge, and the layer was put at the interface by hand. The potentials have no explicit long-range electrostatics. PET-MAD's energies favour large dipoles more than r²SCAN's do, so it probably exaggerates differences between layers. The slab's free faces can set its gap. The melt's height is fixed by an assumed volume for each oxide, which the added thickness mostly repeats.", "note": "This is one small glass. Its step scatters from glass to glass by 0.6 to 1.2 V, depending on the layer, so only the mean of many is a prediction. A state's shares are as the DFT code divides it among the atoms, and another division would give other shares.", "zero_of_the_shifts": "The blank only adds HfO₂ to HfO₂, which should shift nothing, yet its vacuum step lies 0.41 ± 0.05 V from that of the stack with no layer, for an unknown cause. So the zero of these shifts is unsure by about that much, and those from the blank were mostly more negative than the measured ones. This layer's mean shift is negative from the blank and positive from the stack with no layer, so the calculation doesn't show which way it moves a threshold.", "threshold_shift_of_all_cells_V": {"mean": -0.198, "standard_error": 0.073, "cells": 126, "mean_from_the_stack_with_no_layer": 0.211}, "r2SCAN": {"vacuum_step_hafnia_less_silica_eV": -0.959, "slab_gap_eV": 2.957, "highest_filled_state_shares": {"O": 0.95, "Si": 0.0, "Hf": 0.04, "Ti": 0.01}, "lowest_empty_state_shares": {"O": 0.18, "Si": 0.0, "Hf": 0.04, "Ti": 0.78}, "threshold_shift_V": -0.11, "largest_force_left_eV_per_angstrom": 0.107, "dopants": {"Ti": {"effective_coordination_number": 4.44, "oxygen_bond_angstrom": 1.879, "share_of_its_oxygens_on_Si": 0.26, "share_of_its_oxygens_on_Hf": 0.62}}, "Si_O_Si_bridges": 42, "oxygens_on_one_Si": 12, "O_O_bonds": 0}, "HSE06_on_that_structure": {"vacuum_step_hafnia_less_silica_eV": -0.994, "slab_gap_eV": 4.224}, "structure_from_the_learned_potentials": {"cell_angstrom": [10.5, 10.5, 30.0], "elements": "O O Si O Si O Si O O O O Si O Si O O Si O O O O O O Si O O O O Si O O O Si Si Si O O Si O O Si O Si O O Si Si O O Si O Si Si O Si Si O O O O O O O O O O O Si O O Si Si O O Hf Hf O O O Hf Hf O O O O Hf Hf O Hf O Hf Hf O O O O O O O Hf Hf O O O O O O O O O Hf Hf O O O Hf Hf O O Hf O Hf O O O O Hf O Hf Hf O Hf Hf O O O O O Hf O Hf O O O O O O O O Ti Ti Ti O Ti Ti O Ti O O Ti O O O Ti Ti O O O O O O O O Ti Ti O Ti O O O", "tags": "000011001110110101010000001100001000010110110011101011110100011001001010111221221112122122212111212211112111122112121222212221112221122212121221111111111111111111111111111111111111", "positions_angstrom": [[2.664, 7.051, 7.413], [5.564, 3.476, 7.884], [6.219, 0.589, 6.914], [2.446, 10.055, 8.824], [5.734, 7.348, 16.023], [5.666, 0.677, 10.208], [6.163, 3.412, 6.384], [1.375, 8.033, 5.38], [6.551, 10.401, 12.592], [6.669, 6.886, 9.982], [2.518, 6.572, 14.096], [8.824, 4.387, 7.202], [5.485, 6.545, 14.626], [5.218, 4.393, 11.695], [7.292, 1.156, 8.026], [1.449, 2.748, 12.472], [5.41, 6.345, 5.89], [4.028, 7.194, 9.692], [6.736, 7.254, 5.581], [0.425, 9.928, 10.421], [0.376, 8.959, 7.632], [8.032, 5.595, 7.882], [9.531, 3.603, 8.442], [0.558, 3.048, 8.464], [3.46, 4.846, 8.463], [6.916, 9.828, 6.18], [4.679, 8.569, 16.121], [7.54, 2.649, 10.105], [0.179, 8.973, 6.033], [4.008, 6.889, 5.196], [3.392, 2.081, 8.484], [5.607, 4.732, 5.566], [0.648, 3.659, 11.404], [7.649, 8.38, 6.372], [3.836, 6.4, 8.34], [9.908, 4.815, 6.061], [5.872, 1.86, 5.917], [0.238, 9.589, 12.032], [5.21, 6.528, 7.489], [1.36, 7.679, 9.648], [8.028, 3.162, 11.564], [7.77, 8.082, 7.982], [5.274, 7.265, 10.711], [9.242, 6.756, 9.923], [9.162, 8.438, 5.734], [3.307, 0.58, 7.862], [7.933, 6.814, 8.964], [5.334, 6.408, 17.327], [1.111, 5.214, 11.326], [0.934, 4.253, 5.956], [9.517, 3.803, 11.578], [4.21, 3.451, 8.748], [7.137, 1.155, 9.64], [2.197, 3.406, 20.969], [1.111, 9.189, 9.09], [5.261, 10.346, 11.581], [0.987, 2.714, 5.334], [4.686, 3.648, 10.341], [1.383, 4.032, 7.485], [1.86, 5.415, 5.323], [4.829, 0.07, 7.61], [1.03, 2.96, 9.978], [5.14, 8.741, 11.326], [2.594, 0.757, 6.407], [7.766, 3.491, 6.402], [6.816, 4.152, 11.989], [0.278, 0.039, 5.527], [2.464, 6.873, 5.793], [3.922, 0.54, 12.17], [0.528, 1.597, 7.716], [8.038, 0.324, 12.112], [1.073, 1.298, 6.186], [4.848, 6.95, 21.068], [10.251, 7.069, 17.462], [8.677, 5.218, 20.637], [2.443, 8.674, 24.383], [0.973, 8.677, 22.989], [6.566, 0.401, 17.779], [8.944, 8.685, 22.782], [2.445, 1.672, 24.382], [8.71, 8.767, 20.585], [10.184, 10.187, 21.188], [10.088, 7.172, 20.698], [1.297, 10.426, 24.804], [4.984, 1.493, 19.36], [2.444, 5.17, 24.38], [10.361, 3.424, 23.267], [2.094, 1.66, 19.127], [7.698, 5.176, 24.367], [3.742, 6.923, 24.753], [5.107, 6.925, 23.277], [3.496, 1.75, 20.735], [3.741, 10.424, 24.758], [10.004, 3.356, 21.136], [3.704, 3.117, 17.523], [7.588, 0.316, 20.438], [8.944, 1.675, 22.785], [6.182, 3.167, 16.845], [0.976, 5.173, 22.984], [5.105, 10.424, 23.28], [3.458, 5.053, 20.738], [3.743, 4.817, 15.727], [4.92, 10.272, 21.146], [10.044, 7.166, 14.858], [3.69, 8.678, 22.797], [9.996, 1.621, 19.288], [7.537, 3.554, 21.182], [4.677, 3.408, 21.227], [4.689, 5.172, 19.177], [6.219, 8.676, 22.984], [5.108, 3.424, 23.277], [0.809, 3.322, 19.501], [2.37, 10.406, 20.91], [6.222, 1.673, 22.99], [10.179, 5.034, 19.263], [10.363, 6.925, 23.266], [3.341, 8.626, 20.675], [8.994, 6.928, 24.735], [6.551, 10.423, 24.802], [7.696, 8.676, 24.369], [8.947, 5.177, 22.782], [6.086, 6.745, 19.413], [1.297, 3.425, 24.804], [8.993, 10.428, 24.745], [3.693, 1.672, 22.796], [2.97, 1.601, 14.737], [3.062, 9.022, 17.163], [0.375, 7.979, 12.164], [7.699, 1.674, 24.373], [10.359, 10.428, 23.27], [3.742, 3.42, 24.753], [8.568, 0.735, 17.918], [0.818, 10.491, 19.525], [6.222, 5.176, 22.983], [6.552, 3.428, 24.798], [1.3, 6.922, 24.798], [1.804, 8.709, 18.976], [8.992, 3.426, 24.738], [0.955, 6.691, 19.071], [3.693, 5.171, 22.797], [2.289, 1.909, 16.681], [0.975, 1.676, 22.988], [6.553, 6.927, 24.797], [0.766, 4.927, 15.42], [0.856, 3.246, 17.402], [1.211, 10.404, 13.092], [8.744, 4.868, 16.336], [2.311, 6.847, 20.704], [6.96, 8.636, 19.33], [0.395, 10.357, 15.539], [1.298, 6.757, 15.409], [10.275, 3.487, 15.971], [9.265, 9.947, 12.654], [0.342, 6.784, 10.811], [5.13, 1.791, 17.584], [7.765, 2.501, 18.952], [8.446, 2.133, 20.8], [7.331, 7.611, 16.23], [5.013, 6.046, 11.761], [7.661, 3.758, 17.602], [3.839, 0.535, 17.034], [8.187, 1.881, 12.555], [2.202, 4.979, 18.932], [5.99, 10.227, 19.584], [8.98, 6.744, 16.234], [9.506, 9.578, 18.841], [8.84, 2.427, 16.739], [0.514, 1.819, 15.312], [7.464, 5.256, 18.892], [1.59, 8.789, 15.666], [4.417, 8.847, 18.965], [1.27, 0.183, 17.211], [9.304, 10.264, 16.167], [4.048, 5.532, 14.138], [2.491, 1.326, 13.084], [4.334, 4.04, 13.005], [3.702, 5.21, 17.53], [2.519, 6.802, 17.182], [8.139, 0.18, 10.475], [7.566, 6.869, 20.887]]}, "structure_after_r2SCAN": {"cell_angstrom": [10.5, 10.5, 30.0], "elements": "O O Si O Si O Si O O O O Si O Si O O Si O O O O O O Si O O O O Si O O O Si Si Si O O Si O O Si O Si O O Si Si O O Si O Si Si O Si Si O O O O O O O O O O O Si O O Si Si O O Hf Hf O O O Hf Hf O O O O Hf Hf O Hf O Hf Hf O O O O O O O Hf Hf O O O O O O O O O Hf Hf O O O Hf Hf O O Hf O Hf O O O O Hf O Hf Hf O Hf Hf O O O O O Hf O Hf O O O O O O O O Ti Ti Ti O Ti Ti O Ti O O Ti O O O Ti Ti O O O O O O O O Ti Ti O Ti O O O", "tags": "000011001110110101010000001100001000010110110011101011110100011001001010111221221112122122212111212211112111122112121222212221112221122212121221111111111111111111111111111111111111", "positions_angstrom": [[2.664, 7.051, 7.413], [5.564, 3.476, 7.884], [6.219, 0.589, 6.914], [2.446, 10.055, 8.824], [5.57, 6.932, 15.836], [5.731, 0.576, 10.2], [6.163, 3.412, 6.384], [1.375, 8.033, 5.38], [6.616, 10.35, 12.584], [6.681, 6.841, 9.973], [2.331, 6.184, 13.895], [8.824, 4.387, 7.202], [5.328, 6.124, 14.447], [5.266, 4.283, 11.645], [7.292, 1.156, 8.026], [1.453, 2.689, 12.459], [5.41, 6.345, 5.89], [4.045, 7.188, 9.693], [6.736, 7.254, 5.581], [0.401, 9.882, 10.375], [0.376, 8.959, 7.632], [8.032, 5.595, 7.882], [9.531, 3.603, 8.442], [0.558, 3.048, 8.464], [3.46, 4.846, 8.463], [6.916, 9.828, 6.18], [4.509, 8.148, 15.883], [7.593, 2.591, 10.114], [0.179, 8.973, 6.033], [4.008, 6.889, 5.196], [3.392, 2.081, 8.484], [5.607, 4.732, 5.566], [0.682, 3.617, 11.392], [7.649, 8.38, 6.372], [3.836, 6.4, 8.34], [9.908, 4.815, 6.061], [5.872, 1.86, 5.917], [0.264, 9.5, 11.966], [5.21, 6.528, 7.489], [1.397, 7.653, 9.629], [8.082, 3.115, 11.567], [7.77, 8.082, 7.982], [5.289, 7.191, 10.72], [9.263, 6.756, 9.887], [9.162, 8.438, 5.734], [3.307, 0.58, 7.862], [7.937, 6.807, 8.957], [5.139, 5.979, 17.111], [1.178, 5.157, 11.251], [0.934, 4.253, 5.956], [9.554, 3.789, 11.575], [4.21, 3.451, 8.748], [7.184, 1.103, 9.641], [1.994, 2.9, 20.716], [1.126, 9.158, 9.07], [5.325, 10.26, 11.579], [0.987, 2.714, 5.334], [4.75, 3.565, 10.291], [1.383, 4.032, 7.485], [1.86, 5.415, 5.323], [4.829, 0.07, 7.61], [1.035, 2.903, 9.968], [5.195, 8.647, 11.384], [2.594, 0.757, 6.407], [7.766, 3.491, 6.402], [6.852, 4.075, 11.998], [0.278, 0.039, 5.527], [2.464, 6.873, 5.793], [3.983, 0.459, 12.127], [0.528, 1.597, 7.716], [8.1, 0.275, 12.108], [1.073, 1.298, 6.186], [4.647, 6.466, 20.813], [10.102, 6.583, 17.176], [8.48, 4.72, 20.364], [2.229, 8.159, 24.116], [0.758, 8.162, 22.722], [6.421, -0.082, 17.521], [8.729, 8.17, 22.515], [2.23, 1.157, 24.115], [8.514, 8.267, 20.319], [9.983, 9.682, 20.92], [9.88, 6.665, 20.423], [1.083, 9.91, 24.537], [4.816, 0.962, 19.101], [2.23, 4.655, 24.113], [10.146, 2.908, 23.0], [1.923, 1.175, 18.858], [7.483, 4.66, 24.1], [3.528, 6.407, 24.486], [4.892, 6.409, 23.01], [3.315, 1.248, 20.464], [3.526, 9.908, 24.491], [9.788, 2.85, 20.861], [3.58, 2.655, 17.349], [7.395, -0.192, 20.174], [8.729, 1.159, 22.518], [6.034, 2.698, 16.574], [0.761, 4.657, 22.717], [4.89, 9.909, 23.013], [3.257, 4.54, 20.488], [3.532, 4.368, 15.537], [4.726, 9.754, 20.879], [9.846, 6.687, 14.599], [3.475, 8.163, 22.53], [9.83, 1.114, 18.998], [7.326, 3.046, 20.921], [4.482, 2.894, 20.947], [4.516, 4.69, 18.95], [6.005, 8.16, 22.717], [4.894, 2.908, 23.01], [0.61, 2.827, 19.253], [2.176, 9.916, 20.658], [6.007, 1.157, 22.723], [9.996, 4.538, 19.001], [10.148, 6.409, 22.999], [3.144, 8.121, 20.421], [8.78, 6.412, 24.468], [6.337, 9.907, 24.535], [7.482, 8.16, 24.102], [8.733, 4.661, 22.515], [5.901, 6.257, 19.176], [1.082, 2.909, 24.537], [8.778, 9.912, 24.478], [3.479, 1.156, 22.529], [2.966, 1.444, 14.632], [2.89, 8.556, 16.939], [0.36, 7.893, 12.121], [7.484, 1.158, 24.106], [10.144, 9.912, 23.003], [3.527, 2.904, 24.486], [8.418, 0.235, 17.639], [0.636, 9.984, 19.278], [6.007, 4.66, 22.716], [6.338, 2.912, 24.531], [1.085, 6.406, 24.531], [1.623, 8.212, 18.747], [8.778, 2.911, 24.471], [0.778, 6.192, 18.82], [3.479, 4.655, 22.53], [2.144, 1.461, 16.538], [0.761, 1.16, 22.721], [6.339, 6.411, 24.53], [0.59, 4.475, 15.173], [0.693, 2.808, 17.162], [1.306, 10.249, 12.971], [8.594, 4.388, 16.078], [2.11, 6.334, 20.452], [6.782, 8.133, 19.064], [0.272, 9.899, 15.31], [1.104, 6.311, 15.204], [10.131, 3.018, 15.713], [9.328, 9.895, 12.658], [0.368, 6.718, 10.759], [4.999, 1.314, 17.328], [7.602, 2.017, 18.684], [8.234, 1.63, 20.528], [7.168, 7.17, 16.036], [5.016, 5.913, 11.689], [7.512, 3.282, 17.328], [3.69, 0.068, 16.8], [8.267, 1.829, 12.552], [2.021, 4.479, 18.675], [5.8, 9.723, 19.313], [8.802, 6.266, 15.98], [9.327, 9.074, 18.575], [8.694, 1.949, 16.471], [0.431, 1.337, 15.117], [7.284, 4.763, 18.622], [1.423, 8.329, 15.408], [4.23, 8.361, 18.705], [1.146, -0.32, 16.981], [9.169, 9.786, 15.917], [3.861, 5.167, 13.999], [2.514, 1.22, 12.985], [4.312, 3.776, 12.845], [3.519, 4.751, 17.33], [2.328, 6.35, 16.969], [8.205, 0.14, 10.473], [7.363, 6.359, 20.641]]}, "run_times": ["melt and quench of 2 cells with the learned potential PET-MAD, 64 runs (180 atoms): 2,387 to 5,662 s each on 4 vCPUs (AMD EPYC, Intel Xeon).", "r²SCAN relaxation, 128 runs (180 atoms): 97 to 650 s each on 16 vCPUs (AMD EPYC, Intel Xeon).", "HSE06 single point, 4 runs (180 atoms): 464 to 600 s each on 16 vCPUs (AMD EPYC)."]}